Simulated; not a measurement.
{"formula": "CsBe2UF8", "space_group": "R32", "property": "refractive index and optical absorption", "method": {"name": "r²SCAN+U by independent particles, moved to HSE06's gap, without excitons, local fields, phonons or spin–orbit coupling", "program": "dft", "known_error": "We have no test on magnets, and in our tests on 54 other crystals with direct gaps over 1.2 eV, it missed the refractive index measured below the gap by 3% on average."}, "notes": ["In a magnet one shift for all transitions is crude, and those within an ion's own shell, which colour many such crystals, are missing. With uranium, spin–orbit coupling could lower the edge by anything from almost nothing to about 1.2 eV, and no value from this spectrum is corrected for that. If p, d or f levels of uranium form a band edge, spin–orbit coupling mixes them, which can brighten a weak or forbidden transition, though not one that parity forbids. r²SCAN+U misplaces the f levels of uranium, so the transitions from or to them are unreliable.", "Spin–orbit coupling, which is left out, splits a partly filled f shell, and may change the gap and this spectrum markedly.", "The onsets share the error of HSE06's gap. We have no test on such magnets, and in our tests on four magnetic dioxides of actinides HSE06 missed the measured gap by 0.3 eV on average.", "Coordinates of k are in the reciprocal axes of the conventional cell.", "The remaining notes are on the crystal's structure and ground state.", "The ground state's moments on uranium are the spins alone, without the orbital moments that spin–orbit coupling brings. The real moments on uranium, and their order, may be quite different, or they may vanish.", "In our tests on UO₂, CeO₂ and CeF₃, the gap in r²SCAN+U was about 1 to 3 eV too narrow (against the measured gaps in Chen and Kaltsoyannis, J. Phys. Chem. C 126, 11426, 2022; Lukens et al., Chemical Science, 2023; and Itoh et al., Journal of Luminescence, 2009).", "With spin–orbit coupling a gap in r²SCAN+U is usually too narrow, so it needn't be nearer the real one than the gap without.", "r²SCAN+U can choose the wrong magnetic order, or give one to a crystal that really has none."], "caution": "The crystal's structure or ground state is in some doubt; see the notes after the results.", "values": {"refractive_index_at_long_wavelengths": 1.46, "electronic_permittivity": 2.15, "refractive_index_at_589_nm": 1.48, "refractive_index_at_589_nm_by_polarisation": {"across c": 1.48, "along c": 1.47}, "birefringence_at_long_wavelengths": 0.009, "birefringence_at_589_nm": 0.012, "abbe_number": 43, "onset_of_direct_absorption_at_1_per_μm_eV": 3.54, "onset_above_band_gap_eV": 0.27, "onset_of_direct_absorption_at_10_per_μm_eV": 4.53, "direct_absorption_at_589_nm_per_μm": 0, "efficiency_of_an_ideal_solar_cell_0.5_μm_thick_by_direct_absorption_percent": 0.4}, "structure": {"cell": {"a": 5.149, "c": 26.225}, "sites": [["Cs", "3a", 0, 0, 0], ["Be", "6c", 0, 0, 0.2444], ["U", "3b", 0, 0, 0.5], ["F", "6c", 0, 0, 0.3008], ["F", "18f", 0.0005, 0.2819, 0.2209]], "relaxed_in": "r²SCAN+U (U = 1 eV on uranium)", "starting_structure": "a calculated one from the Alexandria database"}, "ground_state": {"method": "r²SCAN+U", "program": "dft", "energy_above_hull_meV_per_atom": 73, "magnetic_order": "ferromagnetic", "kind_of_order_is_decided_in_this_method": false}, "notes_on_the_results": {"notes": ["Every transition is moved up by 0.81 eV, which makes the least direct gap 3.50 eV, as in HSE06. The band gap in HSE06 is 3.28 eV, and without a phonon or the flip of a spin nothing is absorbed between the two.", "The transition across r²SCAN+U's least direct gap, at the zone-boundary point k = (0, 0, 1.5), is forbidden or nearly so: its Kane energy 2|p|²/m is under 0.01 eV. No transition at that point up to 3.0 eV higher has a mean Kane energy of 1 eV.", "The polarisations' onsets lie close together: their spread, from where one reaches 1 per μm to where all do, is 0.03 eV.", "Up to 11 eV, the mean ε₂, smoothed by 0.1 eV, has peaks of 0.74 at 4.6 eV, 0.64 at 9.7 eV and 1.1 at 10.6 eV.", "The remaining notes are on the crystal's structure and ground state.", "The magnetic order is undecided, since the lowest states are too close to rank with confidence.", "The gap depends on the order: in r²SCAN+U and on the same k-points, another state, with opposed spins and no net moment, has a gap that is 0.07 eV wider."]}, "run_times": {"this_property": ["HSE06 single point with band energies, 2 runs (12 atoms, 32 k-points, bands at 1 k-point, spin-polarised): 53 to 76 s each on 16 vCPUs (Intel Xeon).", "PBEsol+U single point, 4 runs (12 atoms, 16 k-points, spin-polarised): 11 to 57 s each on 4 vCPUs (Intel Xeon), summing to 2.6 min.", "PBEsol+U search for the lowest filling of the orbitals (12 atoms, 16 k-points, spin-polarised, light settings): 2.7 min on 4 vCPUs (Intel Xeon).", "r²SCAN+U single point with independent-particle optics, 2 runs (12 atoms, 256 k-points, spin-polarised): 4.2 min (1 k-point for the optics, 33 empty bands) and 66 min (54 empty bands, k·p interpolation between the k-points) on 4 vCPUs (Intel Xeon).", "Together these used 5.6 vCPU-hours."]}}